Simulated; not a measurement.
{"formula": "C9H14Cl3HgN", "space_group": "Ama2", "property": "spin–orbit splittings at the band edges", "method": {"name": "r²SCAN with spin–orbit coupling", "program": "dft", "known_error": "In our tests on 11 semiconductors with no atom heavier than tellurium, r²SCAN's split-off energies were typically 5% under the measured ones (in Carrier and Wei, arXiv:cond-mat/0403409), while its gaps are usually too narrow, and its spin splittings have had only one test against measurement (Sakano et al., arXiv:1205.3005)."}, "notes": ["The bands, and so the gap, were made self-consistent with spin–orbit coupling, with no atom moved.", "Coordinates of k are in the reciprocal axes of the conventional cell.", "The remaining notes are on the crystal's structure and ground state.", "The gap in r²SCAN+rVV10 is typically 20 to 30% too narrow, by our tests."], "structure": {"cell": {"a": 7.204, "b": 14.358, "c": 12.369}, "sites": [["N", "4b", 0.25, 0.1924, -0.0015], ["H", "4b", 0.25, 0.006, -0.001], ["H", "4b", 0.25, 0.1367, 0.3692], ["H", "4b", 0.25, 0.2432, 0.2133], ["H", "4b", 0.25, 0.3322, 0.9508], ["H", "4b", 0.25, 0.4017, 0.6563], ["H", "4b", 0.25, 0.4672, 0.8422], ["H", "8c", 0.0412, 0.3126, 0.4817], ["H", "8c", 0.0812, 0.1003, 0.9067], ["H", "8c", 0.0836, 0.2176, 0.8609], ["H", "8c", 0.1253, 0.3101, 0.072], ["Hg", "4b", 0.25, 0.0557, 0.6564], ["C", "4b", 0.25, 0.0128, 0.2726], ["C", "4b", 0.25, 0.0354, 0.0798], ["C", "4b", 0.25, 0.1085, 0.2878], ["C", "4b", 0.25, 0.1311, 0.0963], ["C", "4b", 0.25, 0.1688, 0.1996], ["C", "4b", 0.25, 0.2937, 0.0264], ["C", "4b", 0.25, 0.4764, 0.6686], ["C", "8c", 0.0799, 0.1727, 0.9319], ["Cl", "4a", 0, 0, 0.5167], ["Cl", "4b", 0.25, 0.2238, 0.6495], ["Cl", "4b", 0.25, 0.4323, 0.2902]], "relaxed_in": "r²SCAN+rVV10", "starting_structure": "a measured one from the Crystallography Open Database"}, "values": {"r²SCAN_gap_without_the_coupling_eV": 3.58, "r²SCAN_gap_with_the_coupling_eV": 3.57, "valence_top_at": "near k = (0.04, 1, 0)", "conduction_bottom_at": "Γ", "valence_spin_splitting_meV": 16, "valence_spin_splitting_coefficient_α_eV_Å": 0.22, "conduction_spin_splitting_meV": 0, "conduction_spin_splitting_coefficient_α_eV_Å": "under 0.05"}, "ground_state": {"method": "r²SCAN+rVV10", "program": "dft", "energy_above_hull_meV_per_atom": 135, "magnetic_order": "none"}, "notes_on_the_results": {"notes": ["Without the coupling, neither edge is a threefold level that lies clear of the other bands, so no split-off energy is given.", "Spins at the valence edge: the band's two branches lie 16 meV apart. The edge lies 0.036 Å⁻¹ from the zone-boundary point k = (0, 1, 0), where time reversal makes them meet, and 2.5 meV higher than the band there. Near that point they part by 2αk, with a linear coefficient α of 0.22 eV Å along [1 0 0] and next to nothing across it. The spins keep mostly to one axis, along [0 1 0]. Their component along it makes up 99% of their squared length, with each direction of k weighted by its splitting squared. Rashba's pattern makes up 58% of the spins' squared length, with the same weights.", "Spins at the conduction edge: the band's two branches lie within 1 meV of each other. Near Γ they have no splitting that is linear in k, or one with a coefficient under 0.05 eV Å. The fit gives about 0.015, which is too small to be resolved here.", "The remaining notes are on the crystal's structure and ground state.", "Its volume ends 5% smaller than in the measured structure from which it began. The calculation leaves out thermal and zero-point expansion."]}, "run_times": {"this_property": ["r²SCAN single point (56 atoms, 16 k-points): 34 s on 4 vCPUs (AMD EPYC).", "r²SCAN single point (56 atoms, 75 k-points): 22 s on 16 vCPUs (AMD EPYC).", "r²SCAN single point with band energies, 2 runs (56 atoms, 16 k-points): 18 s (bands at 16 k-points) and 33 s (bands at 46 k-points) on 16 vCPUs (AMD EPYC).", "r²SCAN+SOC single point with band energies (56 atoms, 16 k-points, with a search for the band edges over many further k-points): 2.1 min on 16 vCPUs (AMD EPYC).", "Together these used 56 vCPU-minutes."]}}